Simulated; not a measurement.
{"formula": "SrPd(PO4)2", "space_group": "C2/c", "property": "spin–orbit splittings at the band edges", "method": {"name": "r²SCAN with spin–orbit coupling", "program": "dft", "known_error": "In our tests on 11 semiconductors with no atom heavier than tellurium, r²SCAN's split-off energies were typically 5% under the measured ones (in Carrier and Wei, arXiv:cond-mat/0403409), while its gaps are usually too narrow, and its spin splittings have had only one test against measurement (Sakano et al., arXiv:1205.3005)."}, "notes": ["The bands, and so the gap, were made self-consistent with spin–orbit coupling, with no atom moved.", "The crystal has an inversion, which with time reversal keeps every level twofold, so no band's spins are split.", "Coordinates of k are in the reciprocal axes of the conventional cell.", "The remaining notes are on the crystal's structure and ground state.", "In our tests on compounds of Rh, Ir, Pd, Pt or Au with oxygen or a halogen, the gap in r²SCAN was typically 30 to 50% narrower than HSE06's, which may itself be too wide."], "values": {"r²SCAN_gap_without_the_coupling_eV": 1.3, "r²SCAN_gap_with_the_coupling_eV": 1.3, "valence_top_at": "Γ", "conduction_bottom_at": "zone-boundary point k = (0.5, 0.5, −0.5)", "valence_spin_splitting_meV": 0, "valence_spin_splitting_coefficient_α_eV_Å": 0, "conduction_spin_splitting_meV": 0, "conduction_spin_splitting_coefficient_α_eV_Å": 0}, "structure": {"cell": {"a": 16.363, "b": 5.175, "c": 7.976, "beta": 115.53}, "sites": [["Sr", "4e", 0, 0.685, 0.25], ["Pd", "4c", 0.25, 0.25, 0], ["P", "8f", 0.1473, 0.2401, 0.2645], ["O", "8f", 0.0548, 0.2784, 0.1062], ["O", "8f", 0.1429, 0.022, 0.8601], ["O", "8f", 0.1603, 0.4607, 0.4089], ["O", "8f", 0.2305, 0.2344, 0.2252]], "relaxed_in": "r²SCAN", "starting_structure": "a guess, made by putting other elements into another crystal's structure, and relaxing or resizing it with learned potentials"}, "ground_state": {"method": "r²SCAN", "program": "dft", "energy_above_hull_meV_per_atom": 4, "magnetic_order": "none"}, "notes_on_the_results": {"notes": ["Without the coupling, neither edge is a threefold level that lies clear of the other bands, so no split-off energy is given."]}, "run_times": {"this_property": ["r²SCAN+SOC single point with band energies (24 atoms, 36 k-points, with a search for the band edges over many further k-points): 20 s on 16 vCPUs (AMD EPYC)."]}}